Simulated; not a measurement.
{"formula": "Sr2AuGa3Ge4", "space_group": "P-4m2", "property": "Mössbauer parameters", "of": {"nucleus": "197Au"}, "method": {"name": "r²SCAN", "program": "dft", "known_error": "Those of linear gold(I) were 11 to 38% too small, and those of square-planar gold(III) up to 1.9 mm/s off, most of all where the measured one is near zero."}, "notes": ["Spin–orbit coupling is left out, which can move the gradients at and beside Au. In our tests it moved some heavy elements' by next to nothing, and Bi's in Bi₂Se₃ by over half.", "The line was fitted to shifts from −1.47 to +2.45 mm/s, so one outside that range may be further off."], "structure": {"cell": {"a": 4.625, "c": 10.105}, "sites": [["Sr", "2g", 0, 0.5, 0.2454], ["Au", "1a", 0, 0, 0], ["Ga", "1b", 0.5, 0.5, 0], ["Ga", "2g", 0, 0.5, 0.6223], ["Ge", "1c", 0.5, 0.5, 0.5], ["Ge", "1d", 0, 0, 0.5], ["Ge", "2g", 0, 0.5, 0.8704]], "relaxed_in": "r²SCAN", "starting_structure": "a calculated one from the Alexandria database"}, "values": {"sites": {"Au": {"isomer_shift_mm_per_s": null, "quadrupole_splitting_mm_per_s": -0.79, "Vzz_1e21_V_per_m2": -7.45, "asymmetry": 0, "Vzz_axis": "along c"}}}, "ground_state": {"method": "r²SCAN", "program": "dft", "energy_above_hull_meV_per_atom": 87, "magnetic_order": "none"}, "notes_on_the_results": {"notes": ["The parameters are for atoms at rest. Velocities are for the γ ray of 77.3 keV. The splitting has the sign of eQVzz, for the ground level's tabulated quadrupole moment Q of +547 mb (Stone, IAEA, INDC(NDS)-0833, 2021).", "At Au the isomer shift comes out as +2.71 mm/s.", "By Löwdin's projections in the DFT code, Au's d orbitals hold 9.61 electrons, and dxy + dx²−y² − (dxz + dyz)/2 − dz² is −0.01, with z along the axis of Vzz. These counts move charge from anions to cations, so they compare only between sites with like neighbours, and to about 0.03 electron. A positive imbalance makes Vzz more positive, but uneven p orbitals, which aren't counted, often outweigh it.", "The isomer shift is against a source in Pt, from the density at the nucleus by a straight line that is fitted to the measured shifts of 12 sites. It misses those by nearly a fifth of their range, so the shift isn't given as a value."]}, "run_times": {"this_property": ["r²SCAN single point with electric field gradients (10 atoms, 1,800 k-points): 2.0 min on 4 vCPUs (Intel Xeon).", "r²SCAN single point with electric field gradients on a coarser k-mesh as a check (10 atoms, 968 k-points): 55 s on 4 vCPUs (Intel Xeon).", "r²SCAN single point (10 atoms, 432 k-points): 50 s on 4 vCPUs (Intel Xeon).", "Together these used 15 vCPU-minutes."]}}